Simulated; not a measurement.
{"formula": "La12In3Sn", "space_group": "P4/mmm", "property": "plasma frequency and Fermi velocity", "method": {"name": "r²SCAN", "program": "The DFT code and BoltzTraP2 26.3.1", "known_error": "In our tests on 28 metals, its plasma frequencies missed the measured ones by 13% in the median and were mostly too high, most of all in the magnets Fe and FeSn, at 1.7 and 2.6 times the measured."}, "notes": ["BoltzTraP2 interpolated the bands from 1890 irreducible k-points. The sums over the Fermi surface are at 300 K, without spin–orbit coupling. The plasma frequency is Drude's, unscreened. All electrons are taken to have one mean free path λ, which isn't calculated. Correlations that make electrons heavier are left out.", "These are the figures of the magnetic order that is given, and can change much with that order."], "caution": "The crystal's structure or ground state is in some doubt; see the notes after the results.", "structure": {"cell": {"a": 5.07, "c": 20.31}, "sites": [["La", "1a", 0, 0, 0], ["La", "1b", 0, 0, 0.5], ["La", "2g", 0, 0, 0.2499], ["La", "4i", 0, 0.5, 0.1257], ["La", "4i", 0, 0.5, 0.3767], ["In", "1c", 0.5, 0.5, 0], ["In", "2h", 0.5, 0.5, 0.2506], ["Sn", "1d", 0.5, 0.5, 0.5]], "relaxed_in": "r²SCAN", "starting_structure": "a calculated one from the Alexandria database"}, "values": {"plasma_frequency_eV": 3.13, "rms_fermi_velocity_1e5_m_per_s": 3.24, "resistivity_times_mean_free_path_1e-16_ohm_m2": 17.8, "lowest_plasma_frequency_eV": 3.0, "highest_plasma_frequency_eV": 3.19, "resistivity_times_mean_free_path_along_best_axis_1e-16_ohm_m2": 16.8, "resistivity_times_mean_free_path_along_worst_axis_1e-16_ohm_m2": 19.9, "spin_polarisation_of_current_percent": -7}, "ground_state": {"method": "r²SCAN", "program": "dft", "energy_above_hull_meV_per_atom": 3, "magnetic_order": "ferromagnetic", "kind_of_order_is_decided_in_this_method": false}, "notes_on_the_results": {"notes": ["The plasma frequency is 3.19 eV in the ab plane and 3.00 along c, with a root mean square of 3.13.", "The resistivity times λ is 16.8 × 10⁻¹⁶ Ω m² in the ab plane and 19.9 along c, with a harmonic mean of 17.8.", "The mean plasma frequency is 2.13 eV for the majority spin and 2.29 eV for the minority spin, which add in squares. In these sums the two spins have 0.61 and 0.56 states per eV and atom, with root-mean-square velocities of 3.06 and 3.42 × 10⁵ m/s. With one relaxation time, the current's spin polarisation is 7%, in favour of the minority spin.", "The remaining notes are on the crystal's structure and ground state.", "The magnetic order is undecided, since the lowest states are too close to rank with confidence. DFT often gives a metal weak moments that the real one lacks, so this one's may not be real."]}, "run_times": {"this_property": ["r²SCAN single point with band energies, 14 runs (16 atoms, 400 k-points, spin-polarised): from 88 s (bands at 56 k-points) to 4.6 min (bands at 320 k-points) on 16 vCPUs (AMD EPYC), summing to 47 min.", "BoltzTraP2, band interpolation and Boltzmann transport, 6 runs (16 atoms): from 5 s (28 bands, 30 irreducible k-points) to 48 s (31 bands, 1,890 irreducible k-points) on 4 vCPUs (AMD EPYC), summing to 83 s.", "Together these used 13 vCPU-hours."]}}